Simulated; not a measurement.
{"formula": "Cu[B(OH)4]Cl", "space_group": "P4/n", "property": "a calculation that gave no result", "of": {"calculation": "magnetocrystalline anisotropy", "settings": {"functional": "r2SCAN", "self-consistent": false}}, "method": {"name": "magnetocrystalline anisotropy, for the crystal as relaxed in r²SCAN+U (U = 3 eV on Cu)", "program": "dft"}, "notes": ["The remaining notes are on the crystal's structure and ground state.", "In our tests on ten oxides and oxychlorides of divalent Cu, the gap in r²SCAN with a U missed measured ones by 0.4 eV on average, and was from 1.0 too narrow to 0.4 too wide.", "r²SCAN+U can choose the wrong magnetic order, or give one to a crystal that really has none."], "structure": {"origin_choice": 2, "cell": {"a": 6.151, "c": 5.623}, "sites": [["Cu", "2c", 0.25, 0.25, 0.1257], ["H", "8g", 0.0665, 0.5936, 0.2467], ["B", "2a", 0.25, 0.75, 0], ["O", "8g", 0.0634, 0.8047, 0.8487], ["Cl", "2c", 0.25, 0.25, 0.6442]], "relaxed_in": "r²SCAN+U (U = 3 eV on Cu)", "starting_structure": "a measured one from the Crystallography Open Database"}, "ground_state": {"method": "r²SCAN+U", "program": "dft", "energy_above_hull_meV_per_atom": 1, "magnetic_order": "antiferromagnetic"}, "notes_on_the_results": {"notes": ["The anisotropy is not settled, since second variation couldn't be solved, and self-consistent runs alone aren't made for an order of so low a symmetry. The finest k-mesh has 27 points, with a smearing of 0.05 eV."]}, "run_times": {"this_calculation": ["r²SCAN single point with force-theorem magnetic anisotropy, stopped by an error (44 atoms, 3×3×3 k-mesh, spin-polarised): 40 s on 16 vCPUs (AMD EPYC).", "r²SCAN single point (44 atoms, 3×3×3 k-mesh, spin-polarised): 16 s on 16 vCPUs (AMD EPYC).", "pymatgen, Ewald sums of magnetic dipoles: 2 s on 4 vCPUs (Intel Xeon).", "Together these used 15 vCPU-minutes."]}}